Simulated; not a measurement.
{"formula": "Ca2BiGaO6", "space_group": "P2_1/c", "property": "point defect", "of": {"defect": "Ca vacancy"}, "method": {"name": "HSE06 supercell at one k-point, with the atoms held where r²SCAN left them after a search in PBEsol, and corrected for its size", "program": "VASP 6.6.1, with our DFT code for the band gap and the permittivities, and pydefect 0.10.1 for the correction"}, "notes": ["Charges from +4 to −2 were calculated, in a supercell of 80 atoms whose images lie 11.0 Å apart. There, at one mean-value k-point, away from Γ, VASP relaxed 70 defect structures with PBEsol, and then, with r²SCAN, the best at each charge that the defect held. A relaxation stops, often at its first step in the second functional, once it is predicted to gain under 4 meV more in the first or 8 meV in the second, and that gain is counted. One that runs out of steps may have up to 50 meV left. The size correction (after Kumagai and Oba) uses a static permittivity of 17 to 24 by axis.", "At a charge of 0 or above, the vacancy's holes can bond the anions around it in many ways. So further starting structures brought those anions together, or moved one towards the empty site. The most promising new structures, if any, were also relaxed in r²SCAN, and count where it finds them clearly lower. A still lower one isn't ruled out.", "Only the nearest neighbours are listed, so longer bonds may be left out.", "The remaining notes are on the crystal's structure and ground state.", "The gap in r²SCAN is typically 20 to 30% too narrow, by our tests."], "caution": "Some of these results are doubtful; see the notes after them.", "values": {"host_band_gap_eV": 2.75, "stable_charges": [4, 2, -2], "transition_levels": [{"charges": "+4/+2", "above_valence_band_eV": 0.41, "below_conduction_band_eV": 2.34}, {"charges": "+2/-2", "above_valence_band_eV": 1.57, "below_conduction_band_eV": 1.17}]}, "structure": {"cell": {"a": 5.487, "b": 5.65, "c": 9.539, "beta": 124.71}, "sites": [["Ca", "4e", 0.2663, 0.0554, 0.7512], ["Bi", "2a", 0, 0, 0], ["Ga", "2d", 0.5, 0, 0.5], ["O", "4e", 0.1553, 0.0369, 0.2575], ["O", "4e", 0.2585, 0.6955, 0.0529], ["O", "4e", 0.3626, 0.2083, 0.0536]], "relaxed_in": "r²SCAN", "starting_structure": "a calculated one from the Alexandria database"}, "ground_state": {"method": "r²SCAN", "program": "our DFT code", "energy_above_hull_meV_per_atom": 8, "magnetic_order": "none"}, "notes_on_the_results": {"notes": ["VASP then ran HSE06 on seven of the defect's structures and on the perfect cell, with the atoms held. Those are the states that were stable in r²SCAN or might become so, and the hybrid hasn't tested any other charge. The valence-band top is the perfect cell's highest level, moved by r²SCAN's step from its k-point to the true top, and the gap of 2.7 eV is HSE06's by our DFT code. These values leave out spin–orbit coupling, which widens the ground state's gap by 0.02 eV.", "As the Fermi level rises through the gap, the defect's charge goes from +4 to +2, then −2. (+4/+2) lies 0.41 eV above the valence-band top and 2.34 eV below the conduction-band bottom. It takes more than one electron at once (negative U), and there the charge +3 lies 0.27 eV higher. (+2/−2) lies 1.57 eV above the valence-band top and 1.17 eV below the conduction-band bottom. It takes more than one electron at once (negative U), and there the charge +1 lies 0.22 eV higher, 0 lies 0.17 eV higher and −1 lies 0.45 eV higher.", "Counting from the valence-band top, the study from r²SCAN's energies, in the same gap, has (+4/+3) at 0.35 eV; (+3/+2) at 0.42 eV; (+2/−2) at 1.51 eV.", "At a charge of −2, its 8 nearest O (at first 2.33 to 2.80 Å away) move about 0.15 Å outwards. At a charge of +2, one O atom nearby moves 2.7 Å, into the empty site, and then has 2 O at 1.44 Å. At a charge of +4, one O atom nearby moves 2.7 Å, into the empty site, and then has 2 O at 1.44 Å, and 5 atoms have between them formed 3 O–O bonds of 1.43 to 1.47 Å.", "At a charge of +3, HSE06 leaves a force of 2.0 eV/Å, net of any in the perfect cell, on an atom of a localised state that misses being stable by 0.27 eV, so that state might gain up to some tenths of an eV by relaxing.", "In the study in r²SCAN, the last hole at a charge of +4 is bound hardly more deeply, if at all, than one that traps itself in the perfect crystal, which gains 0.43 eV with its self-interaction avoided. So it may belong or pass to the host, and that charge may not be stable. In such a compound of Bi, HSE06's gap may be too wide as well as too narrow, and the levels' depths err with it."], "on_the_method": {"known_error": "This sort of defect wasn't checked systematically, but donors' levels deeper than 0.1 eV were 0.3 eV from measured ones on average, and anion vacancies' 0.5 eV."}}, "run_times": {"this_property": ["Our DFT code, r²SCAN single point (20 atoms, 36 k-points): 17 s on 4 vCPUs (Intel Xeon).", "Our DFT code, HSE06 single point with band energies (20 atoms, 40 k-points, bands at 3 k-points): 2.1 min on 16 vCPUs (Intel Xeon).", "Our DFT code, r²SCAN single point with band energies (20 atoms, 72 k-points, bands at 4 k-points): 31 s on 4 vCPUs (Intel Xeon).", "Our DFT code, r²SCAN DFPT Γ-point phonons, permittivity and Born charges with their ground state (20 atoms, 75 k-points, further k-points of its own for the field's response): 2.8 min on 16 vCPUs (Intel Xeon).", "pydefect, finite-size charge corrections, 66 runs: 2 to 5 s each on 4 vCPUs, summing to 2.8 min.", "Its runs, timed or not, include those on the perfect crystal, and the semilocal search for the defect's structures."]}}